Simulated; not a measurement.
{"formula": "HgPtCl5", "space_group": "C2/c", "property": "orbital make-up of the electronic states", "method": {"name": "r²SCAN+rVV10, with Löwdin's projections of the states", "program": "our DFT code", "known_error": "In our tests on 61 crystals, our DFT code and VASP agreed within 0.05 eV on a centre and 1 point on a share nine times in ten, but another choice of orbitals often changes a share by 10 to 60% of itself, and typically moves a centre by 0.1 eV, or by 0.3 for an early metal's d and 0.7 for a metal's p."}, "notes": ["Our DFT code projects the states on free atoms' orbitals, made orthogonal by Löwdin's method, and our own script averages over energy, so counts and shares are approximate.", "A shell's centre is the mean energy of the middle 80% of its filled states, over all its element's atoms, and its marks are the means around their 10% and 90% points. Its count includes its share of the bonds, so a formally empty shell has one too.", "Energies are from the Fermi level, and states are counted down to −12 eV, or −17 for Hg 5d and Cl 3p. A shell may have gaps between its marks, so its centre is a mean and needn't be a level. Weight in a distant band can pull a mark far out, and the centre too.", "Densities of states are of both spins, and are converged to about 5%, except beside narrow peaks and in dips. Those at the Fermi level are averaged over about 0.1 eV, so beside a steep edge they take in its tail.", "The rest of the states lies in shells that aren't named, such as most elements' outer s, or in no orbital, as between the atoms. Most metals' empty p shells aren't projected on, so their neighbours' counts and shares take in part of that weight.", "These states are calculated without spin–orbit coupling, which would split Hg 5d and Pt 5d."], "caution": "The crystal's structure or ground state is in some doubt; see the notes after the results.", "structure": {"cell": {"a": 12.157, "b": 6.195, "c": 9.712, "beta": 111.47}, "sites": [["Hg", "4e", 0, 0.446, 0.25], ["Pt", "4a", 0, 0, 0], ["Cl", "4e", 0, 0.8613, 0.25], ["Cl", "8f", 0.117, 0.2946, 0.4999], ["Cl", "8f", 0.1644, 0.1999, 0.1418]], "relaxed_in": "r²SCAN+rVV10", "starting_structure": "a calculated one from the Alexandria database"}, "values": {"filled_shells": {"Hg 5d": {"electrons_per_atom": 10.0, "centre_eV": -6.85, "lower_mark_eV": -7.5, "upper_mark_eV": -4.9}, "Pt 5d": {"electrons_per_atom": 8.3, "centre_eV": -3.7, "lower_mark_eV": -6.1, "upper_mark_eV": -1.1}, "Cl 3p": {"electrons_per_atom": 5.4, "centre_eV": -3.53, "lower_mark_eV": -6.3, "upper_mark_eV": -1.5}}, "states_at_the_fermi_level_per_eV_per_atom": 0.074, "mean_states_per_eV_per_atom_in_ranges_from_the_fermi_level": {"−1.5 to 0 eV": 0.45, "−0.3 to 0 eV": 0.086, "0 to 0.3 eV": 0.089, "0 to 1.5 eV": 0.25}, "shares_at_the_fermi_level_percent": {"Pt 5d": 47, "Cl 3p": 44, "the rest": 8}, "states_at_the_fermi_level_per_eV_per_atom_of_its_element": {"Hg 5d": 0.002, "Pt 5d": 0.25, "Cl 3p": 0.045}}, "ground_state": {"method": "r²SCAN+rVV10", "program": "our DFT code", "energy_above_hull_meV_per_atom": 87, "magnetic_order": "none"}, "notes_on_the_results": {"notes": ["Within 1.5 eV of the Fermi level the density of states, per eV and atom and averaged over about 0.1 eV, is highest (1.35) at −1.10 eV. Within 1.5 eV of the Fermi level it is lowest (0.038) at +1.15 eV.", "The remaining notes are on the crystal's structure and ground state.", "The crystal's relaxation moved far from the starting structure.", "The ground state's bands, in r²SCAN+rVV10, touch or overlap only slightly, and that functional can close a real gap."]}, "run_times": {"this_property": ["Our DFT code, r²SCAN+rVV10 single point with density of states (14 atoms, 196 k-points, 1,152-point k-mesh for the density of states): 98 s on 16 vCPUs (Intel Xeon)."]}}